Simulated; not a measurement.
{"formula": "Nb5In2", "space_group": "C2/m", "property": "orbital make-up of the electronic states", "method": {"name": "r²SCAN, with Löwdin's projections of the states", "program": "our DFT code", "known_error": "In our tests on 61 crystals, our DFT code and VASP agreed within 0.05 eV on a centre and 1 point on a share nine times in ten, but another choice of orbitals often changes a share by 10 to 60% of itself, and typically moves a centre by 0.1 eV, or by 0.3 for an early metal's d and 0.7 for a metal's p."}, "notes": ["Our DFT code projects the states on free atoms' orbitals, made orthogonal by Löwdin's method, and our own script averages over energy, so counts and shares are approximate.", "A shell's centre is the mean energy of the middle 80% of its filled states, over all its element's atoms, and its marks are the means around their 10% and 90% points. Its count includes its share of the bonds, so a formally empty shell has one too.", "Energies are from the Fermi level, and states are counted down to −17 eV. A shell may have gaps between its marks, so its centre is a mean and needn't be a level. Weight in a distant band can pull a mark far out, and the centre too.", "Densities of states are of both spins, and are converged to about 5%, except beside narrow peaks and in dips. Those at the Fermi level are averaged over about 0.1 eV, so beside a steep edge they take in its tail.", "The rest of the states lies in shells that aren't named, such as most elements' outer s, or in no orbital, as between the atoms. Most metals' empty p shells aren't projected on, so their neighbours' counts and shares take in part of that weight.", "These states are calculated without spin–orbit coupling, which would split In 5p."], "structure": {"cell": {"a": 10.082, "b": 3.565, "c": 7.452, "beta": 96.56}, "sites": [["Nb", "2a", 0, 0, 0], ["Nb", "4i", 0.1488, 0, 0.4229], ["Nb", "4i", 0.3022, 0, 0.8665], ["In", "4i", 0.4202, 0, 0.2837]], "relaxed_in": "r²SCAN", "starting_structure": "a calculated one from the Alexandria database"}, "values": {"filled_shells": {"Nb 4d": {"electrons_per_atom": 4.2, "centre_eV": -1.76, "lower_mark_eV": -3.9, "upper_mark_eV": -0.4}, "In 5s": {"electrons_per_atom": 1.0, "centre_eV": -6.34, "lower_mark_eV": -7.7, "upper_mark_eV": -3.1}, "In 5p": {"electrons_per_atom": 2.3, "centre_eV": -2.59, "lower_mark_eV": -5.1, "upper_mark_eV": -0.6}}, "states_at_the_fermi_level_per_eV_per_atom": 0.88, "mean_states_per_eV_per_atom_in_ranges_from_the_fermi_level": {"−1.5 to 0 eV": 1.09, "−0.3 to 0 eV": 0.78, "0 to 0.3 eV": 0.87, "0 to 1.5 eV": 0.69}, "shares_at_the_fermi_level_percent": {"Nb 4d": 81, "In 5p": 9, "In 5s": 1, "the rest": 9}, "states_at_the_fermi_level_per_eV_per_atom_of_its_element": {"Nb 4d": 1.0, "In 5s": 0.036, "In 5p": 0.27}}, "ground_state": {"method": "r²SCAN", "program": "our DFT code", "energy_above_hull_meV_per_atom": 56, "magnetic_order": "none"}, "notes_on_the_results": {"notes": ["Within 1.5 eV of the Fermi level the density of states, per eV and atom and averaged over about 0.1 eV, is highest (1.50) at −1.35 eV. Within 1.5 eV of the Fermi level it is lowest (0.50) at +0.60 eV."]}, "run_times": {"this_property": ["Our DFT code, r²SCAN single point with density of states (7 atoms, 605 k-points, 3,600-point k-mesh for the density of states): 38 s on 16 vCPUs (AMD EPYC)."]}}